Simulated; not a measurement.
{"formula": "Ta3Nb2", "space_group": "I4/mmm", "property": "electric field gradients and quadrupole couplings", "method": {"name": "r²SCAN", "program": "dft", "known_error": "In our tests on 74 crystals, 83 quadrupole couplings of various elements lay typically 10% from the measured ones, and within 25% four times in five, though small ones can be far off."}, "notes": ["The gradients are for atoms at rest. Vzz is the tensor's principal value of largest size. A coupling is the size of eQVzz/h, for the isotope's tabulated quadrupole moment Q (Stone, IAEA, INDC(NDS)-0833, 2021). A site's number counts its element's sites in the structure's order.", "Spin–orbit coupling is left out, which can move the gradients at and beside Ta. In our tests it moved some heavy elements' by next to nothing, and Bi's in Bi₂Se₃ by over half."], "caution": "Some of these results are doubtful; see the notes after them.", "values": {"sites": {"Ta1": {"Vzz_1e21_V_per_m2": -0.25, "asymmetry": 0.0, "isotope": "181Ta", "quadrupole_coupling_size_MHz": 19.3, "highest_NQR_line_MHz": 4.14}, "Ta2": {"Vzz_1e21_V_per_m2": 0.64, "asymmetry": 0.0, "isotope": "181Ta", "quadrupole_coupling_size_MHz": 48.8, "highest_NQR_line_MHz": 10.5}, "Nb": {"Vzz_1e21_V_per_m2": -0.28, "asymmetry": 0.0, "Vzz_axis": "along c", "isotope": "93Nb", "quadrupole_coupling_size_MHz": 2.13, "highest_NQR_line_MHz": 0.355}}}, "structure": {"cell": {"a": 3.304, "c": 16.508}, "sites": [["Ta", "2a", 0, 0, 0], ["Ta", "4e", 0, 0, 0.1995], ["Nb", "4e", 0, 0, 0.4]], "relaxed_in": "r²SCAN", "starting_structure": "a calculated one from the Alexandria database"}, "ground_state": {"method": "r²SCAN", "program": "dft", "energy_above_hull_meV_per_atom": 9, "magnetic_order": "none"}, "notes_on_the_results": {"notes": ["At Nb, a coarser mesh of k-points changes the gradient by 13%.", "By Löwdin's projections, Nb's d orbitals hold 4.43 electrons, and dxy + dx²−y² − (dxz + dyz)/2 − dz² is +0.02, with z along the axis of Vzz. These counts move charge from anions to cations, so they compare only between sites with like neighbours, and to about 0.03 electron. A positive imbalance makes Vzz more positive, but uneven p orbitals, which aren't counted, often outweigh it.", "At Ta1 and Ta2, a coarser mesh of k-points may change the gradient by up to a quarter, or by 0.04 × 10²¹ V/m² where it is small."]}, "run_times": {"this_property": ["r²SCAN single point with electric field gradients (5 atoms, 5,400 k-points): 7 s on 16 vCPUs (AMD EPYC).", "r²SCAN single point with electric field gradients (5 atoms, 2,048 k-points): 10 s on 4 vCPUs (AMD EPYC).", "r²SCAN single point (5 atoms, 1,125 k-points): 7 s on 4 vCPUs (AMD EPYC).", "Together these used 3.0 vCPU-minutes."]}}